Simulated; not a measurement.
{"formula": "Cu2CdGeTe2S2", "space_group": "Fmm2", "property": "band gap under pressure", "method": {"name": "r²SCAN, from cells of slightly less and more volume with the shape and atoms relaxed, at 0 K", "program": "dft", "known_error": "In our tests of r²SCAN on nine mostly stiff crystals without moments, the gap's dE/d ln V was on average 1.0 eV from the measured one and its dE/dP 7 meV per GPa, though a soft crystal's error per GPa can be many times that."}, "notes": ["The slopes leave out spin–orbit coupling, which can change them.", "The remaining notes are on the crystal's structure and ground state.", "r²SCAN puts Cu's and Ag's filled d levels too high, so such a compound's gap is typically 0.6 to 1.1 eV too narrow, and can close."], "structure": {"cell": {"a": 8.24, "b": 8.286, "c": 11.227}, "sites": [["Cu", "8b", 0.25, 0.25, 0], ["Cd", "4a", 0, 0, 0.2054], ["Ge", "4a", 0, 0, 0.716], ["Te", "8c", 0, 0.2394, 0.8628], ["S", "8d", 0.2224, 0, 0.5915]], "relaxed_in": "r²SCAN", "starting_structure": "a calculated one from the Open Quantum Materials Database"}, "values": {"gap_slope_with_pressure_meV_per_GPa": 41.0, "gap_slope_with_log_volume_eV": -2.49, "least_direct_gap_slope_with_log_volume_eV": -2.49, "hydrostatic_bulk_modulus_GPa": 60.6}, "ground_state": {"method": "r²SCAN", "program": "dft", "energy_above_hull_meV_per_atom": 64, "band_gap_eV": 0.23, "band_gap_with_spin_orbit_eV": 0.19, "magnetic_order": "none"}, "notes_on_the_results": {"notes": ["With 1% less and more volume (steps of 0.01 in ln V), and the shape and atoms relaxed, the pressure changes by +0.62 and −0.59 GPa, which is a bulk modulus of 60.6 GPa. Each 1% of volume changes a by 0.33%, b by 0.31% and c by 0.36%.", "The r²SCAN gap changes by +25 meV when squeezed and by −25 meV when stretched, so dE/d ln V is −2.49 eV and dE/dP is 41.0 meV per GPa.", "The gap stays direct, so the least direct gap has nearly the same slope."]}, "run_times": {"this_property": ["r²SCAN relaxation in a fixed cell, 6 runs (8 atoms, 200 k-points): from 8 s (1 step) to 25 s (5 steps) on 16 vCPUs (AMD EPYC), summing to 1.9 min.", "r²SCAN single point with band energies, 3 runs (8 atoms, 128 k-points, bands at 110 k-points): 46 s each on 4 vCPUs (AMD EPYC), summing to 2.3 min.", "Together these used 39 vCPU-minutes."]}}